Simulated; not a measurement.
{"series": "A molecule breaks one of a surface atom's bonds (the etchant: H₂O; the proton's relay: H₂O; the surface: amorphous Si₃N₄ with 4.3 NH₂ and 4.3 NH per nm²; the site: 1; the atom's end groups at first: (OH); the kind of bond: one to the solid; the earlier steps' gas: H₂O)", "what_changes": "the number of earlier steps on that atom", "about": "These values are gathered from the members' own records, and the series may have further members that aren't given here. A pair of members is compared in the methods that have both. The methods disagree on it if two put it in opposite orders, each by more than any stated margin, and it's otherwise too close to tell if one is within that margin. Signs are counted likewise. A percentage is null where the mean size is within the margin. Agreement between methods doesn't show that they're right.", "quantities": [{"quantity": "the barrier from the lowest earlier minimum on the surface to the saddle, in eV", "methods_and_checks": ["Plane-wave PAW DFT on slabs in VASP 6.6.1, with no zero-point terms. A learned potential proposed the structures, r²SCAN+rVV10 converged them, and any other method is a single point on those. Where 17 saddles from the same search were set against experiments, mostly for small molecules on silicon and metals, r²SCAN+rVV10's energy from the gas was off by 0.38 eV on average (70% of their mean size), and too low in 16. Against seven measured activation energies of eliminations from silanes, halodisilanes and germanes in the gas, r²SCAN+rVV10 with zero-point terms was off by 0.18 eV on average (8%), and missed our mark on the changes between like reactions (0.28 eV off, or about 100% of their mean size). On those molecules ωB97M-V (7%) and CCSD(T) (5%) met our marks. The highest step of one atom's removal didn't predict the measured activation energies of eight whole etches of Si and SiO₂, and missed our mark. Three of those, all by halogens or their atoms, had a stage for which no path to a stable product was found, and the other five were off by 0.8 eV on average (about 80%). These checks, and any counts of repeated searches, are from calculations in our DFT code, another code. The quickest 26 of 28 steps that were searched afresh in both codes had the same sort of outcome, though in one a search found only a part of the path. Their r²SCAN+rVV10 barriers and other energies differed by a mean 0.018 eV (under 2%), and by at most 0.05 eV but for two reaction energies (0.13 and 0.28 eV), whose searches probably found different products. The other 2 weren't compared. RPBE has no dispersion term, so can put a state that dispersion binds, as it does a large adsorbed molecule, far too high. The methods' agreement is therefore also counted without it."], "members": [{"member": "0, (*N)₃Si(OH), bond to *N (a back bond)", "note": "Its own record lists a doubt.", "r²SCAN+rVV10": 1.64, "HSE06-D3(BJ)": 1.77, "rev-vdW-DF2": 1.59, "RPBE": 1.93}, {"member": "1, (*N)₂Si(OH)₂, bond to *N (a back bond)", "note": "Its own record lists a doubt.", "r²SCAN+rVV10": 1.38, "HSE06-D3(BJ)": 1.49, "rev-vdW-DF2": 1.35, "RPBE": 1.34}, {"member": "2, (*N)Si(OH)₃, bond to *N (a back bond)", "note": "Its own record lists a doubt.", "r²SCAN+rVV10": 1.76, "HSE06-D3(BJ)": 1.86, "rev-vdW-DF2": 1.64, "RPBE": 1.83}], "agreement": {"margin": 0.03, "all methods but RPBE": {"on_each_member's_sign": {"agree": 3, "disagree": 0}, "on_each_pair's_order": {"agree": 3, "disagree": 0}}, "all methods": {"on_each_member's_sign": {"agree": 3, "disagree": 0}, "on_each_pair's_order": {"agree": 2, "disagree": 1}}, "HSE06-D3(BJ) against r²SCAN+rVV10": {"on_each_member's_sign": {"agree": 3, "disagree": 0}, "on_each_pair's_order": {"agree": 3, "disagree": 0}, "mean_difference": 0.113, "mean_absolute_difference_as_percent_of_the_mean_size": 7.1, "mean_absolute_difference_in_changes_between_members_as_percent_of_their_mean_size": 7.9}, "rev-vdW-DF2 against r²SCAN+rVV10": {"on_each_member's_sign": {"agree": 3, "disagree": 0}, "on_each_pair's_order": {"agree": 3, "disagree": 0}, "mean_difference": -0.0667, "mean_absolute_difference_as_percent_of_the_mean_size": 4.2, "mean_absolute_difference_in_changes_between_members_as_percent_of_their_mean_size": 23.7}, "RPBE against r²SCAN+rVV10": {"on_each_member's_sign": {"agree": 3, "disagree": 0}, "on_each_pair's_order": {"agree": 2, "disagree": 1}, "mean_difference": 0.107, "mean_absolute_difference_as_percent_of_the_mean_size": 8.4, "mean_absolute_difference_in_changes_between_members_as_percent_of_their_mean_size": 86.8}}}, {"quantity": "the largest rise on the whole way from the reactants to the products, any desorption included, in eV", "methods_and_checks": ["Plane-wave PAW DFT on slabs in VASP 6.6.1, with no zero-point terms. A learned potential proposed the structures, r²SCAN+rVV10 converged them, and any other method is a single point on those. Where 17 saddles from the same search were set against experiments, mostly for small molecules on silicon and metals, r²SCAN+rVV10's energy from the gas was off by 0.38 eV on average (70% of their mean size), and too low in 16. Against seven measured activation energies of eliminations from silanes, halodisilanes and germanes in the gas, r²SCAN+rVV10 with zero-point terms was off by 0.18 eV on average (8%), and missed our mark on the changes between like reactions (0.28 eV off, or about 100% of their mean size). On those molecules ωB97M-V (7%) and CCSD(T) (5%) met our marks. The highest step of one atom's removal didn't predict the measured activation energies of eight whole etches of Si and SiO₂, and missed our mark. Three of those, all by halogens or their atoms, had a stage for which no path to a stable product was found, and the other five were off by 0.8 eV on average (about 80%). These checks, and any counts of repeated searches, are from calculations in our DFT code, another code. The quickest 26 of 28 steps that were searched afresh in both codes had the same sort of outcome, though in one a search found only a part of the path. Their r²SCAN+rVV10 barriers and other energies differed by a mean 0.018 eV (under 2%), and by at most 0.05 eV but for two reaction energies (0.13 and 0.28 eV), whose searches probably found different products. The other 2 weren't compared. RPBE has no dispersion term, so can put a state that dispersion binds, as it does a large adsorbed molecule, far too high. The methods' agreement is therefore also counted without it."], "members": [{"member": "0, (*N)₃Si(OH), bond to *N (a back bond)", "note": "Its own record lists a doubt.", "r²SCAN+rVV10": 1.64, "HSE06-D3(BJ)": 1.77, "rev-vdW-DF2": 1.59, "RPBE": 1.93}, {"member": "1, (*N)₂Si(OH)₂, bond to *N (a back bond)", "note": "Its own record lists a doubt.", "r²SCAN+rVV10": 1.38, "HSE06-D3(BJ)": 1.49, "rev-vdW-DF2": 1.35, "RPBE": 1.34}, {"member": "2, (*N)Si(OH)₃, bond to *N (a back bond)", "note": "Its own record lists a doubt. It includes the relay's own desorption.", "r²SCAN+rVV10": 1.84, "HSE06-D3(BJ)": 1.87, "rev-vdW-DF2": 1.72, "RPBE": 1.83}], "agreement": {"margin": 0.03, "all methods but RPBE": {"on_each_member's_sign": {"agree": 3, "disagree": 0}, "on_each_pair's_order": {"agree": 3, "disagree": 0}}, "all methods": {"on_each_member's_sign": {"agree": 3, "disagree": 0}, "on_each_pair's_order": {"agree": 2, "disagree": 1}}, "HSE06-D3(BJ) against r²SCAN+rVV10": {"on_each_member's_sign": {"agree": 3, "disagree": 0}, "on_each_pair's_order": {"agree": 3, "disagree": 0}, "mean_difference": 0.09, "mean_absolute_difference_as_percent_of_the_mean_size": 5.6, "mean_absolute_difference_in_changes_between_members_as_percent_of_their_mean_size": 21.7}, "rev-vdW-DF2 against r²SCAN+rVV10": {"on_each_member's_sign": {"agree": 3, "disagree": 0}, "on_each_pair's_order": {"agree": 3, "disagree": 0}, "mean_difference": -0.0667, "mean_absolute_difference_as_percent_of_the_mean_size": 4.1, "mean_absolute_difference_in_changes_between_members_as_percent_of_their_mean_size": 19.6}, "RPBE against r²SCAN+rVV10": {"on_each_member's_sign": {"agree": 3, "disagree": 0}, "on_each_pair's_order": {"agree": 2, "disagree": 1}, "mean_difference": 0.08, "mean_absolute_difference_as_percent_of_the_mean_size": 7.0, "mean_absolute_difference_in_changes_between_members_as_percent_of_their_mean_size": 71.7}}}, {"quantity": "the saddle's energy from the gas, in eV", "methods_and_checks": ["Plane-wave PAW DFT on slabs in VASP 6.6.1, with no zero-point terms. A learned potential proposed the structures, r²SCAN+rVV10 converged them, and any other method is a single point on those. Where 17 saddles from the same search were set against experiments, mostly for small molecules on silicon and metals, r²SCAN+rVV10's energy from the gas was off by 0.38 eV on average (70% of their mean size), and too low in 16. Against seven measured activation energies of eliminations from silanes, halodisilanes and germanes in the gas, r²SCAN+rVV10 with zero-point terms was off by 0.18 eV on average (8%), and missed our mark on the changes between like reactions (0.28 eV off, or about 100% of their mean size). On those molecules ωB97M-V (7%) and CCSD(T) (5%) met our marks. The highest step of one atom's removal didn't predict the measured activation energies of eight whole etches of Si and SiO₂, and missed our mark. Three of those, all by halogens or their atoms, had a stage for which no path to a stable product was found, and the other five were off by 0.8 eV on average (about 80%). These checks, and any counts of repeated searches, are from calculations in our DFT code, another code. The quickest 26 of 28 steps that were searched afresh in both codes had the same sort of outcome, though in one a search found only a part of the path. Their r²SCAN+rVV10 barriers and other energies differed by a mean 0.018 eV (under 2%), and by at most 0.05 eV but for two reaction energies (0.13 and 0.28 eV), whose searches probably found different products. The other 2 weren't compared. RPBE has no dispersion term, so can put a state that dispersion binds, as it does a large adsorbed molecule, far too high. The methods' agreement is therefore also counted without it."], "members": [{"member": "0, (*N)₃Si(OH), bond to *N (a back bond)", "note": "Its own record lists a doubt.", "r²SCAN+rVV10": 0.18, "HSE06-D3(BJ)": 0.34, "rev-vdW-DF2": 0.21, "RPBE": 1.22}, {"member": "1, (*N)₂Si(OH)₂, bond to *N (a back bond)", "note": "Its own record lists a doubt.", "r²SCAN+rVV10": 0.17, "HSE06-D3(BJ)": 0.35, "rev-vdW-DF2": 0.24, "RPBE": 1.01}, {"member": "2, (*N)Si(OH)₃, bond to *N (a back bond)", "note": "Its own record lists a doubt.", "r²SCAN+rVV10": 0.43, "HSE06-D3(BJ)": 0.66, "rev-vdW-DF2": 0.47, "RPBE": 1.62}], "agreement": {"margin": 0.03, "all methods but RPBE": {"on_each_member's_sign": {"agree": 3, "disagree": 0}, "on_each_pair's_order": {"agree": 2, "disagree": 0, "too_close_to_tell": 1}}, "all methods": {"on_each_member's_sign": {"agree": 3, "disagree": 0}, "on_each_pair's_order": {"agree": 2, "disagree": 0, "too_close_to_tell": 1}}, "HSE06-D3(BJ) against r²SCAN+rVV10": {"on_each_member's_sign": {"agree": 3, "disagree": 0}, "on_each_pair's_order": {"agree": 2, "disagree": 0, "too_close_to_tell": 1}, "mean_difference": 0.19, "mean_absolute_difference_as_percent_of_the_mean_size": 73.1, "mean_absolute_difference_in_changes_between_members_as_percent_of_their_mean_size": 26.9}, "rev-vdW-DF2 against r²SCAN+rVV10": {"on_each_member's_sign": {"agree": 3, "disagree": 0}, "on_each_pair's_order": {"agree": 2, "disagree": 0, "too_close_to_tell": 1}, "mean_difference": 0.0467, "mean_absolute_difference_as_percent_of_the_mean_size": 17.9, "mean_absolute_difference_in_changes_between_members_as_percent_of_their_mean_size": 15.4}, "RPBE against r²SCAN+rVV10": {"on_each_member's_sign": {"agree": 3, "disagree": 0}, "on_each_pair's_order": {"agree": 2, "disagree": 0, "too_close_to_tell": 1}, "mean_difference": 1.02, "mean_absolute_difference_as_percent_of_the_mean_size": 393.6, "mean_absolute_difference_in_changes_between_members_as_percent_of_their_mean_size": 134.6}}}, {"quantity": "the adsorption energy, in eV", "methods_and_checks": ["Plane-wave PAW DFT on slabs in VASP 6.6.1, with no zero-point terms. A learned potential proposed the structures, r²SCAN+rVV10 converged them, and any other method is a single point on those. Where 17 saddles from the same search were set against experiments, mostly for small molecules on silicon and metals, r²SCAN+rVV10's energy from the gas was off by 0.38 eV on average (70% of their mean size), and too low in 16. Against seven measured activation energies of eliminations from silanes, halodisilanes and germanes in the gas, r²SCAN+rVV10 with zero-point terms was off by 0.18 eV on average (8%), and missed our mark on the changes between like reactions (0.28 eV off, or about 100% of their mean size). On those molecules ωB97M-V (7%) and CCSD(T) (5%) met our marks. The highest step of one atom's removal didn't predict the measured activation energies of eight whole etches of Si and SiO₂, and missed our mark. Three of those, all by halogens or their atoms, had a stage for which no path to a stable product was found, and the other five were off by 0.8 eV on average (about 80%). These checks, and any counts of repeated searches, are from calculations in our DFT code, another code. The quickest 26 of 28 steps that were searched afresh in both codes had the same sort of outcome, though in one a search found only a part of the path. Their r²SCAN+rVV10 barriers and other energies differed by a mean 0.018 eV (under 2%), and by at most 0.05 eV but for two reaction energies (0.13 and 0.28 eV), whose searches probably found different products. The other 2 weren't compared. RPBE has no dispersion term, so can put a state that dispersion binds, as it does a large adsorbed molecule, far too high. The methods' agreement is therefore also counted without it."], "members": [{"member": "0, (*N)₃Si(OH), bond to *N (a back bond)", "note": "Its own record lists a doubt.", "r²SCAN+rVV10": -1.46, "HSE06-D3(BJ)": -1.43, "rev-vdW-DF2": -1.39, "RPBE": -0.71}, {"member": "1, (*N)₂Si(OH)₂, bond to *N (a back bond)", "note": "Its own record lists a doubt.", "r²SCAN+rVV10": -1.21, "HSE06-D3(BJ)": -1.14, "rev-vdW-DF2": -1.11, "RPBE": -0.33}, {"member": "2, (*N)Si(OH)₃, bond to *N (a back bond)", "note": "Its own record lists a doubt.", "r²SCAN+rVV10": -1.33, "HSE06-D3(BJ)": -1.2, "rev-vdW-DF2": -1.17, "RPBE": -0.21}], "agreement": {"margin": 0.03, "all methods but RPBE": {"on_each_member's_sign": {"agree": 3, "disagree": 0}, "on_each_pair's_order": {"agree": 3, "disagree": 0}}, "all methods": {"on_each_member's_sign": {"agree": 3, "disagree": 0}, "on_each_pair's_order": {"agree": 2, "disagree": 1}}, "HSE06-D3(BJ) against r²SCAN+rVV10": {"on_each_member's_sign": {"agree": 3, "disagree": 0}, "on_each_pair's_order": {"agree": 3, "disagree": 0}, "mean_difference": 0.0767, "mean_absolute_difference_as_percent_of_the_mean_size": 5.8, "mean_absolute_difference_in_changes_between_members_as_percent_of_their_mean_size": 40.0}, "rev-vdW-DF2 against r²SCAN+rVV10": {"on_each_member's_sign": {"agree": 3, "disagree": 0}, "on_each_pair's_order": {"agree": 3, "disagree": 0}, "mean_difference": 0.11, "mean_absolute_difference_as_percent_of_the_mean_size": 8.3, "mean_absolute_difference_in_changes_between_members_as_percent_of_their_mean_size": 36.0}, "RPBE against r²SCAN+rVV10": {"on_each_member's_sign": {"agree": 3, "disagree": 0}, "on_each_pair's_order": {"agree": 2, "disagree": 1}, "mean_difference": 0.917, "mean_absolute_difference_as_percent_of_the_mean_size": 68.8, "mean_absolute_difference_in_changes_between_members_as_percent_of_their_mean_size": 148.0}}}, {"quantity": "the reaction energy, in eV", "methods_and_checks": ["Plane-wave PAW DFT on slabs in VASP 6.6.1, with no zero-point terms. A learned potential proposed the structures, r²SCAN+rVV10 converged them, and any other method is a single point on those. Where 17 saddles from the same search were set against experiments, mostly for small molecules on silicon and metals, r²SCAN+rVV10's energy from the gas was off by 0.38 eV on average (70% of their mean size), and too low in 16. Against seven measured activation energies of eliminations from silanes, halodisilanes and germanes in the gas, r²SCAN+rVV10 with zero-point terms was off by 0.18 eV on average (8%), and missed our mark on the changes between like reactions (0.28 eV off, or about 100% of their mean size). On those molecules ωB97M-V (7%) and CCSD(T) (5%) met our marks. The highest step of one atom's removal didn't predict the measured activation energies of eight whole etches of Si and SiO₂, and missed our mark. Three of those, all by halogens or their atoms, had a stage for which no path to a stable product was found, and the other five were off by 0.8 eV on average (about 80%). These checks, and any counts of repeated searches, are from calculations in our DFT code, another code. The quickest 26 of 28 steps that were searched afresh in both codes had the same sort of outcome, though in one a search found only a part of the path. Their r²SCAN+rVV10 barriers and other energies differed by a mean 0.018 eV (under 2%), and by at most 0.05 eV but for two reaction energies (0.13 and 0.28 eV), whose searches probably found different products. The other 2 weren't compared. RPBE has no dispersion term, so can put a state that dispersion binds, as it does a large adsorbed molecule, far too high. The methods' agreement is therefore also counted without it."], "members": [{"member": "0, (*N)₃Si(OH), bond to *N (a back bond)", "note": "Its own record lists a doubt. It's to the lowest product found, which is at another bond or site than the path. The path's own is -0.14 eV in r²SCAN+rVV10.", "r²SCAN+rVV10": -1.72, "HSE06-D3(BJ)": -1.6, "rev-vdW-DF2": -1.52, "RPBE": -1.13}, {"member": "1, (*N)₂Si(OH)₂, bond to *N (a back bond)", "note": "Its own record lists a doubt. It's to the lowest product found, which is at another bond or site than the path. The path's own is -0.36 eV in r²SCAN+rVV10.", "r²SCAN+rVV10": -1.45, "HSE06-D3(BJ)": -1.37, "rev-vdW-DF2": -1.32, "RPBE": -1.17}, {"member": "2, (*N)Si(OH)₃, bond to *N (a back bond)", "note": "Its own record lists a doubt.", "r²SCAN+rVV10": 0.51, "HSE06-D3(BJ)": 0.67, "rev-vdW-DF2": 0.55, "RPBE": -0.01}], "agreement": {"margin": 0.03, "all methods but RPBE": {"on_each_member's_sign": {"agree": 3, "disagree": 0}, "on_each_pair's_order": {"agree": 3, "disagree": 0}}, "all methods": {"on_each_member's_sign": {"agree": 2, "disagree": 0, "too_close_to_tell": 1}, "on_each_pair's_order": {"agree": 2, "disagree": 1}}, "HSE06-D3(BJ) against r²SCAN+rVV10": {"on_each_member's_sign": {"agree": 3, "disagree": 0}, "on_each_pair's_order": {"agree": 3, "disagree": 0}, "mean_difference": 0.12, "mean_absolute_difference_as_percent_of_the_mean_size": 9.8, "mean_absolute_difference_in_changes_between_members_as_percent_of_their_mean_size": 3.6}, "rev-vdW-DF2 against r²SCAN+rVV10": {"on_each_member's_sign": {"agree": 3, "disagree": 0}, "on_each_pair's_order": {"agree": 3, "disagree": 0}, "mean_difference": 0.123, "mean_absolute_difference_as_percent_of_the_mean_size": 10.1, "mean_absolute_difference_in_changes_between_members_as_percent_of_their_mean_size": 7.2}, "RPBE against r²SCAN+rVV10": {"on_each_member's_sign": {"agree": 2, "disagree": 0, "too_close_to_tell": 1}, "on_each_pair's_order": {"agree": 2, "disagree": 1}, "mean_difference": 0.117, "mean_absolute_difference_as_percent_of_the_mean_size": 37.8, "mean_absolute_difference_in_changes_between_members_as_percent_of_their_mean_size": 49.8}}}]}